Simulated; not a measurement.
{"formula": "YbFe2Ge2", "space_group": "I4/mmm", "property": "magnetic moments under pressure", "method": {"name": "r²SCAN, from cells of slightly less and more volume with the shape and atoms relaxed, at 0 K", "program": "dft", "known_error": "In our tests of r²SCAN on three strongly magnetic metals, the net moment's fall with pressure was within 12% of the measured one in two of them, but three times too small in YFe₂, and in 29 crystals whose d ln m/d ln V was 1 or more, another meta-GGA found no magnetic order in half, and typically differed by a factor of two in the rest."}, "notes": ["The values leave out spin–orbit coupling.", "The remaining notes are on the crystal's structure and ground state.", "r²SCAN binds trivalent Yb too weakly, by about 0.6 eV for each Yb atom beyond its usual error, and divalent YbCl₂ by 0.4, in our tests against measurement. It also puts Yb's filled 4f levels too high, which narrows the gap of a compound of divalent Yb or closes it. r²SCAN puts the magnetic metals Cr, Fe and Co too low in energy beside many of their compounds, so one that has been made can seem unstable, most of all where that element is among its competing phases.", "r²SCAN can give a metal moments that are too large, or that the real one lacks, and can choose the wrong order."], "caution": "The crystal's structure or ground state is in some doubt; see the notes after the results.", "structure": {"cell": {"a": 3.894, "c": 10.922}, "sites": [["Yb", "2a", 0, 0, 0], ["Fe", "4d", 0, 0.5, 0.25], ["Ge", "4e", 0, 0, 0.3859]], "relaxed_in": "r²SCAN", "starting_structure": "a calculated one from the Materials Project"}, "values": {"log_moment_slope_with_log_volume": 0.59, "hydrostatic_bulk_modulus_GPa": 94.5}, "measured": ["Measured: bulk modulus 161 GPa (powder, 295 K, synchrotron XRD in a diamond anvil cell to 53 GPa)."], "ground_state": {"method": "r²SCAN", "program": "dft", "energy_above_hull_meV_per_atom": 2, "magnetic_order": "ferromagnetic"}, "notes_on_the_results": {"notes": ["With 2% less and more volume (steps of 0.02 in ln V), and the shape and atoms relaxed, in the same magnetic order, the pressure changes by +1.96 and −1.82 GPa, which is a bulk modulus of 94.5 GPa. Each 1% of volume changes a by 0.40% and c by 0.20%.", "The integral of the spin density's size, which is 1.25 μB per atom, changes by −1.03% when squeezed and by +1.33% when stretched, so d ln m/d ln V is 0.59. The net moment changes by −0.159 and +0.140 μB per formula unit.", "The remaining notes are on the crystal's structure and ground state.", "Spin–orbit coupling takes the ground state's density of states at the Fermi level from 0.94 to 1.44 per eV per atom. So large a change may come from a sharp peak, and is then unreliable."]}, "run_times": {"this_property": ["r²SCAN relaxation in a fixed cell, 5 runs (5 atoms, 1,125 k-points, spin-polarised): from 48 s (1 step) to 80 s (3 steps) on 16 vCPUs (AMD EPYC), summing to 5.3 min."]}}